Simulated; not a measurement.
{"formula": "Si2(CN2)N2", "space_group": "Aea2", "property": "point defect", "of": {"defect": "Si on N's site", "site": ["N", "8b", 0.0286, 0.0856, 0.0551]}, "method": {"name": "r²SCAN supercell at one k-point, searched from several starting structures in PBEsol, corrected for its size, and set against HSE06's band edges, with the energies of the states that are stable or nearly so from a larger supercell of 168 atoms", "program": "VASP 6.6.1, with our DFT code for the band edges and the permittivity, and pydefect 0.10.1 for the correction", "known_error": "This sort of defect wasn't checked systematically, but donors' levels deeper than 0.1 eV were 0.4 eV from measured ones on average, and anion vacancies' 0.6 eV, and localised holes were up to 0.8 eV too deep; formation energies were 0.5 eV off for Schottky and Frenkel pairs, nearly all in halides, and a like calculation of neutral oxygen vacancies was 0.8 eV off; those tests had no larger supercell."}, "notes": ["The remaining notes are on the crystal's structure and ground state.", "The gap in r²SCAN is typically 20 to 30% too narrow, by our tests."], "caution": "Some of these results are doubtful; see the notes after them.", "structure": {"cell": {"a": 5.469, "b": 13.925, "c": 4.85}, "sites": [["Si", "8b", 0.0971, 0.2023, 0], ["C", "4a", 0, 0, 0.0489], ["N", "8b", 0.0286, 0.0856, 0.0551], ["N", "8b", 0.1257, 0.2281, 0.6543]], "relaxed_in": "r²SCAN", "starting_structure": "a calculated one from the Materials Project"}, "values": {"host_band_gap_eV": 5.77, "stable_charges": [3, 1, 0, -1], "further_charges_may_be_stable": true, "transition_levels": [{"charges": "+3/+1", "above_valence_band_eV": 1.15, "below_conduction_band_eV": 4.63}, {"charges": "+1/0", "above_valence_band_eV": null, "below_conduction_band_eV": null}, {"charges": "0/-1", "above_valence_band_eV": 3.89, "below_conduction_band_eV": 1.89, "kind": "hole localised at the defect"}], "formation_energy_with_fermi_level_at_valence_band_top_eV": {"+3": 2.67, "+2": 3.98, "+1": 4.96, "0": 7.36, "-1": 11.24}, "formation_energy_with_fermi_level_in_mid_gap_eV": 7.36, "growth_for_these_energies": {"chemical_potentials_from_elements_at_0_K_eV": {"Si": -2.99, "N": 0.0}, "in_equilibrium_with": ["the phases into which the crystal would decompose, in its place", "elemental C", "solid Si₃N₄ from the Materials Project"]}, "unpaired_electrons": {"+3": 0, "+1": 0, "0": 1, "-1": 0}, "capture_of_a_carrier": {"charge_before": 0, "captures": "electron", "zero_phonon_line_eV": 1.89, "relaxation_energy_eV": 0.59, "mean_phonon_energy_meV": 114, "huang_rhys_factor": 5.2, "classical_barrier_to_nonradiative_capture_eV": 0.72, "emission_peak_if_radiative_eV": 1.3, "emission_width_at_300_K_eV": 0.62}}, "ground_state": {"method": "r²SCAN", "program": "our DFT code", "energy_above_hull_meV_per_atom": 85, "magnetic_order": "none"}, "notes_on_the_results": {"notes": ["Charges from +3 to −1 were calculated, in a supercell of 84 atoms whose images lie 10.9 Å apart. There, at one mean-value k-point, away from Γ, VASP relaxed 56 defect structures with PBEsol, and then, with r²SCAN, the best at each charge that the defect held. A relaxation stops, often at its first step in the second functional, once it is predicted to gain under 4 meV more in the first or 8 meV in the second, and that gain is counted. One that runs out of steps may have up to 50 meV left. The size correction (after Kumagai and Oba) uses a static permittivity of 4.9 to 8.8 by axis. Each of two sites of N had its own search through the charges. The numbers here are for the site N1, on which the defect costs least in r²SCAN, to within 0.05 eV, at a charge of 0.", "Aligned by the mean electrostatic potential, HSE06's valence-band top lies 0.60 eV below r²SCAN's, and its conduction-band bottom 0.24 eV above r²SCAN's, whose gap is 4.93 eV with the supercell's settings. Unless it is said below, a deep level stays put while those edges move, so its depth changes by that edge's shift.", "With r²SCAN, VASP also relaxed the states that are stable or nearly so in a larger supercell, of 168 atoms whose images lie 13.9 Å apart, and corrected them likewise. That changed their energies by +0.02 eV at +3, −0.02 eV at +2, +0.01 eV at +1, −0.07 eV at 0, −0.02 eV at 0 with the hole trapped and −0.03 eV at −1. The results include those changes, while the structures, the relaxation that follows a capture and any other state's energy are the first cell's. Counting from the valence-band top, the first cell alone gave (+3/+1) at 1.15 eV; (+1/0) unsettled at 2.43 eV; (0/−1) at 3.89 eV.", "The level (+3/+1) takes more than one electron at once (negative U), and there the charge +2 lies 0.17 eV higher. The level (+1/0) isn't settled, since if the localised hole comes out too deep, it comes out too near the valence band. The crossing (+1/−1) doesn't depend on that, and lies 3.14 eV above the valence-band top. At the level (0/−1) the hole is localised on and around one Si (one with 1 C neighbour). Its energy is taken from the orbital that it empties, in the distorted cell with that orbital filled, since r²SCAN would spread it out, and moves with the valence-band top from r²SCAN to HSE06.", "At a charge of −1, it has 1 C at 1.71 Å and 1 Si at 2.22 Å, where N had 1 C at 1.20 Å and 1 Si at 1.69 Å, and lies 1.1 Å off the site. At a charge of +1, it has 1 C at 1.81 Å, 1 N at 1.94 Å and 1 Si at 2.33 Å, where N had 1 C at 1.20 Å and 1 Si at 1.69 Å, and lies 1.5 Å off the site. At a charge of +3, it has 2 N at 1.81 Å and 1 C at 1.85 Å, where N had 1 C at 1.20 Å and 1 Si at 1.69 Å, and lies 1.2 Å off the site, and one N atom has moved 1.1 Å towards the defect's site. At a charge of 0 the defect has the localised hole. 46% of its orbital is on one Si, with 26% on one N and 11% on one C nearby. The Si's bond to C, of 1.71 Å, lengthens by 0.04 Å.", "By these energies the crystal can't form from N₂ at 1000 K and 1 bar (−1.03 eV for N), so, of the growths that its competing phases allow, the one that needs the least of that gas is taken, whether or not it is the best. These energies put the crystal 82 meV per atom above its competing phases of other formulas, so it is taken as level with them, which narrows the chemical potentials' range or fixes them.", "At a charge of 0 the defect can capture an electron from the conduction-band bottom, which frees 1.89 eV. The atoms then move, by 1.6 amu^½ Å in mass-weighted distance, and give 0.59 eV to phonons, so the emission peaks at 1.30 eV. Of that relaxation, 0.27 eV is the correction for the cell's size, mostly for the ions' polarisation beyond it. The motion and its forces are only those within the cell. By the forces that set off that motion, the phonons' mean energy is 114 meV, and so the Huang–Rhys factor is 5.2. That makes the band 0.61 eV wide at half its height in the cold, and 0.62 eV at 300 K. The two states' parabolas cross 0.72 eV up, which is the classical barrier to capture without light. Any error in HSE06's gap passes into these energies. Stiff modes rule the phonons' mean energy, so the Huang–Rhys factor is a lower bound. The electron is taken from its band's edge, though by this method it first traps itself in this crystal, by 1.38 eV, which would lower the zero-phonon line by as much. In our tests in GaN, this method's emission peaks were 0.15 to 0.9 eV too low.", "The levels on the other site are only for information, and are from r²SCAN's energies in the first supercell, counted from HSE06's valence-band top. On N2 it costs 1.33 eV more in mid-gap, and has (+3/+1) at 0.71 eV; (+1/0) at 1.65 eV; (0/−1) at 2.62 eV.", "A separate search, for the crystal's doping limits, found this defect lower in the first supercell, with a formation energy at the valence-band top of 16.65 eV at a charge of −2 and 22.51 eV at −3, though perhaps on another site. So a stable charge or a level may be missing or wrong here. By this method a hole also traps itself in the perfect crystal, by 0.30 eV, so no more than the rest of its depth binds it to the defect.", "These numbers aren't settled, and are only for information. Counted from the valence-band top, the runs put the level (+1/0) at 2.40 eV.", "No growth is in equilibrium with so unstable a crystal. Its own atoms' chemical potentials are on average 0.08 eV higher than those that are used, and one element's may be several times that, which would shift the formation energies, but not the levels.", "The size correction reaches 2.9 eV in the first supercell, so the energy at a charge of +3 is less sure. No charge more positive than +3 was calculated, though it may reach one, so a level may be missing, and the formation energy too high. Only the nearest neighbours are listed, so longer bonds may be left out. An element's sites are numbered in the order in which the structure lists them. HSE06 often makes so wide a gap too narrow, by a few tenths of an eV or, in the widest, by over 2 eV, so levels may lie further from one edge or both than is given, and one just inside the true gap may be missed. The edges' error also passes into the formation energies of charged states, and of those with a shallow or localised carrier."]}, "run_times": {"this_property": ["Our DFT code, r²SCAN single point (14 atoms, 75 k-points): 8 s on 4 vCPUs (AMD EPYC).", "Our DFT code, HSE06 single point with band energies (14 atoms, 36 k-points, bands at 5 k-points): 26 s on 16 vCPUs (AMD EPYC).", "Our DFT code, r²SCAN single point with band energies (14 atoms, 144 k-points, bands at 4 k-points): 12 s on 4 vCPUs (AMD EPYC).", "Our DFT code, r²SCAN DFPT Γ-point phonons, permittivity and Born charges with their ground state (14 atoms, 75 k-points, 75-point k-mesh for the density and further k-points of its own for the field's response): 12 s on 16 vCPUs (AMD EPYC).", "pydefect, finite-size charge corrections, 66 runs: 1 to 4 s each on 4 vCPUs, summing to 2.1 min.", "Its runs, timed or not, include those on the perfect crystal, and any on an element, but not those behind its hull of competing phases."]}}